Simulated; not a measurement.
{"formula": "BaGa2Se4", "space_group": "Cccm", "property": "point defect", "of": {"defect": "F on Se's site", "site": ["Se", "8l", 0.2405, 0.9131, 0]}, "method": {"name": "HSE06 supercell at one k-point, with the atoms held where r²SCAN+rVV10 left them after a search in PBEsol, and corrected for its size", "program": "VASP 6.6.1, with our DFT code for the band gap and the permittivities, and pydefect 0.10.1 for the correction"}, "notes": ["Charges from +1 to −1 were calculated, in a supercell of 56 atoms whose images lie 12.5 Å apart. There, at one mean-value k-point, away from Γ, VASP relaxed twelve defect structures with PBEsol, and then, with r²SCAN+rVV10, the best at each charge that the defect held. A relaxation stops, often at its first step in the second functional, once it is predicted to gain under 4 meV more in the first or 8 meV in the second, and that gain is counted. One that runs out of steps may have up to 50 meV left. The size correction (after Kumagai and Oba) uses a static permittivity of 8.0 to 10.9 by axis. Of two sites it is on the one that is lowest at a charge of +1, by 0.02 eV in PBEsol. Its other charges were started only there, and on another site its levels may differ.", "Only the nearest neighbours are listed, so longer bonds may be left out.", "The remaining notes are on the crystal's structure and ground state.", "The gap in r²SCAN+rVV10 is typically 20 to 30% too narrow, by our tests."], "caution": "Some of these results are doubtful; see the notes after them.", "values": {"host_band_gap_eV": 2.81, "stable_charges": [1, -1], "further_charges_may_be_stable": true, "transition_levels": [{"charges": "+1/-1", "above_valence_band_eV": 2.1, "below_conduction_band_eV": 0.71}]}, "structure": {"cell": {"a": 6.269, "b": 11.285, "c": 11.334}, "sites": [["Ba", "4a", 0, 0, 0.25], ["Ga", "8l", 0.0007, 0.2573, 0], ["Se", "8k", 0.25, 0.25, 0.163], ["Se", "8l", 0.2405, 0.9131, 0]], "relaxed_in": "r²SCAN+rVV10", "starting_structure": "a calculated one from the Materials Project"}, "ground_state": {"method": "r²SCAN+rVV10", "program": "our DFT code", "energy_above_hull_meV_per_atom": 0, "magnetic_order": "none"}, "notes_on_the_results": {"notes": ["VASP then ran HSE06 on three of the defect's structures and on the perfect cell, with the atoms held. Those are the states that were stable in r²SCAN or might become so, and the hybrid hasn't tested any other charge. The valence-band top is the perfect cell's highest level, moved by r²SCAN's step from its k-point to the true top, and the gap of 2.8 eV is HSE06's by our DFT code.", "As the Fermi level rises through the gap, the defect's charge goes from +1 to −1. (+1/−1) lies 2.10 eV above the valence-band top and 0.71 eV below the conduction-band bottom. It takes more than one electron at once, but there the charge 0 lies 0.01 eV higher, so near that a negative U isn't shown.", "Counting from the valence-band top, the study from r²SCAN+rVV10's energies, in the same gap, has (+1/0) at 1.91 eV; (0/−1) at 2.01 eV.", "At a charge of +1, it has 2 Ga at 1.99 to 2.08 Å and 1 Ba at 3.55 Å, where Se had 2 Ga at 2.40 to 2.45 Å and 2 Ba at 3.36 Å (of which 1 Ba is now 3.65 Å away), and lies 0.8 Å off the site. At a charge of −1, it has 2 Ga at 1.93 to 2.81 Å and 2 Ba at 2.83 to 2.94 Å, where Se had 2 Ga at 2.40 to 2.45 Å and 2 Ba at 3.36 Å, and lies 1.2 Å off the site, and one Ga atom has moved 0.8 Å towards the defect's site.", "HSE06 often makes so wide a gap too narrow, by a few tenths of an eV or, in the widest, by over 2 eV, so levels may lie further from one edge or both than is given, and one just inside the true gap may be missed."], "on_the_method": {"known_error": "Twenty donors' levels were 0.13 eV from measured ones on average, but the eight deeper than 0.1 eV were 0.3 off and the worst 1.2."}}, "run_times": {"this_property": ["Our DFT code, r²SCAN single point, 2 runs (14 atoms): 8 s (24 k-points) and 24 s (108 k-points) on 4 vCPUs.", "Our DFT code, r²SCAN single point with band energies, 3 runs (14 atoms, 24 k-points): from 9 s (bands at 6 k-points) to 20 s (bands at 50 k-points) on 4 vCPUs, summing to 45 s.", "Our DFT code, HSE06 single point with band energies (14 atoms, 24 k-points, bands at 2 k-points): 2.6 min on 16 vCPUs (Intel Xeon).", "Our DFT code, r²SCAN single point with band energies (14 atoms, 75 k-points, bands at 4 k-points): 24 s on 4 vCPUs (Intel Xeon).", "Our DFT code, r²SCAN DFPT Γ-point phonons, permittivity and Born charges with their ground state (14 atoms, 48 k-points, further k-points of its own for the field's response): 2.1 min on 16 vCPUs (Intel Xeon).", "pydefect, finite-size charge corrections, 13 runs: 2 to 3 s each on 4 vCPUs, summing to 31 s.", "Its runs, timed or not, include those on the perfect crystal, and the semilocal search for the defect's structures."]}}